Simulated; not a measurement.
{"material": "amorphous Sr₀.₈Al₀.₂O₁.₁ on 4H-SiC", "family": "amorphous insulators on GaN and silicon carbide", "design": {"channel": "4H-SiC", "host": "Sr", "guest": "Al", "share": 0.2, "nitrogen": 0}, "what": "one periodic stack of amorphous Sr₀.₈Al₀.₂O₁.₁ and 4H-SiC(0001), with two interfaces", "formula": "Al10Sr40C120H24O67Si120", "method": "Quenched from the melt with the learned potential PET-MAD, and partly relaxed in r²SCAN with the channel's inner planes held. The barriers use this stack's line-up, HSE06 edges for the channel, and dielectric-dependent PBE0 edges for the vibrating glass. The channel is two mirrored halves, whose backs are capped with hydrogen and face each other across a gap.", "check_against_measurements": {"summary": "Barriers for holes were compared with 18 photoemission values from three groups, mostly of simple oxides on GaN. A change of insulator within one group's values was 0.63 eV off, against 1.03 eV for predicting no change, but among the metal oxides alone it was hardly better than predicting no change. Barriers for electrons failed the same check (1.6 eV off, no better than no change), and oxynitrides, the interface's own dipole and the other properties are unchecked.", "properties": {"barrier for holes": {"bar": "missed, with an error in a change of 0.63 eV, where 0.5 was allowed and predicting no change gives 1.03", "least_change_taken_as_resolved": "0.65 eV"}}, "failed": {"barrier for electrons": "an error in a change of 1.63 eV, against a bar of 0.50 and 1.60 for predicting no change"}}, "known_limit": "Against 12 measured cases on GaN and SiC, ten of this method's conduction edges were within about 0.8 eV, as often high as low. MgO's was about 3 eV too low, and that of an oxide of Al and Ti 1.5 eV too high. So a change in the barrier for electrons between insulators was no better than predicting none.", "caveats": ["By our own rule, a cell is partly crystallised if its cations' strongest Bragg peak is over half a perfect crystal's. Glassy ones have 0.15 to 0.4 of it, and some lie between.", "The hybrid's gaps of these glasses can miss those of real films by about 2 eV either way. Silica's is 9.9 eV against a measured 8.9 (Afanas'ev and Stesmans, 2000), and MgO's barriers on GaN are 2.3 eV for holes and 0.1 for electrons, against a measured 1.2 and 2.8 (Supardan and colleagues, 2019)."], "quench_ps": 13.8, "partly_crystallised": false, "strongest_bragg_peak_of_the_cations": 0.247, "barriers_ev": {"electrons": -0.303, "holes": 2.138}, "r2scan_gap_at_one_k_point_ev": 1.007, "largest_force_left_ev_angstrom": 0.175, "structure_from_learned_potential": {"lattice_angstrom": [[9.228, 5.328, 0.0], [-9.228, 5.328, 0.0], [0.0, 0.0, 51.661]], "sites_fractional": [["Si", 0.0008, 0.5036, 0.5307], ["Si", 0.1617, 0.8312, 0.5313], ["Si", 0.0012, 0.0042, 0.5298], ["Si", 0.1699, 0.3329, 0.5308], ["Si", 0.3325, 0.6667, 0.5324], ["Si", 0.3362, 0.1665, 0.53], ["Si", 0.5026, 0.5016, 0.5316], ["Si", 0.672, 0.8382, 0.5312], ["Si", 0.5011, 0.0014, 0.5316], ["Si", 0.6657, 0.3356, 0.5328], ["Si", 0.8314, 0.6686, 0.5196], ["Si", 0.8364, 0.1696, 0.5323], ["C", 0.1674, 0.6683, 0.5185], ["C", 0.3315, 0.9977, 0.5187], ["C", 0.1688, 0.1672, 0.5177], ["C", 0.3352, 0.5012, 0.5193], ["C", 0.5014, 0.8334, 0.5194], ["C", 0.5017, 0.3349, 0.5187], ["C", 0.6642, 0.6684, 0.5173], ["C", 0.8358, 0.0038, 0.5182], ["C", 0.669, 0.1705, 0.5194], ["C", 0.8321, 0.5003, 0.5179], ["C", 0.9995, 0.8369, 0.5174], ["C", 0.003, 0.3362, 0.5191], ["Si", 0.1679, 0.6671, 0.4822], ["Si", 0.3334, 0.9993, 0.4822], ["Si", 0.167, 0.1673, 0.4816], ["Si", 0.3332, 0.5, 0.4824], ["Si", 0.5, 0.8336, 0.4826], ["Si", 0.5, 0.333, 0.4821], ["Si", 0.6645, 0.6668, 0.4806], ["Si", 0.8334, 0.0014, 0.4819], ["Si", 0.6667, 0.1672, 0.4827], ["Si", 0.8327, 0.4981, 0.4809], ["Si", 0.0014, 0.8354, 0.4806], ["Si", 0.0008, 0.3337, 0.4823], ["C", 0.1667, 0.5, 0.4696], ["C", 0.3333, 0.8333, 0.4696], ["C", 0.1667, 1.0, 0.4696], ["C", 0.3333, 0.3333, 0.4696], ["C", 0.5, 0.6667, 0.4696], ["C", 0.5, 0.1667, 0.4696], ["C", 0.6667, 0.5, 0.4696], ["C", 0.8333, 0.8333, 0.4696], ["C", 0.6667, 1.0, 0.4696], ["C", 0.8333, 0.3333, 0.4696], ["C", 0.0, 0.6667, 0.4696], ["C", 0.0, 0.1667, 0.4696], ["Si", 0.1667, 0.5, 0.433], ["Si", 0.3333, 0.8333, 0.433], ["Si", 0.1667, 1.0, 0.433], ["Si", 0.3333, 0.3333, 0.433], ["Si", 0.5, 0.6667, 0.433], ["Si", 0.5, 0.1667, 0.433], ["Si", 0.6667, 0.5, 0.433], ["Si", 0.8333, 0.8333, 0.433], ["Si", 0.6667, 1.0, 0.433], ["Si", 0.8333, 0.3333, 0.433], ["Si", 0.0, 0.6667, 0.433], ["Si", 0.0, 0.1667, 0.433], ["C", 0.1667, 0.6667, 0.4208], ["C", 0.3333, 0.0, 0.4208], ["C", 0.1667, 0.1667, 0.4208], ["C", 0.3333, 0.5, 0.4208], ["C", 0.5, 0.8333, 0.4208], ["C", 0.5, 0.3333, 0.4208], ["C", 0.6667, 0.6667, 0.4208], ["C", 0.8333, 0.0, 0.4208], ["C", 0.6667, 0.1667, 0.4208], ["C", 0.8333, 0.5, 0.4208], ["C", 0.0, 0.8333, 0.4208], ["C", 0.0, 0.3333, 0.4208], ["Si", 0.1667, 0.6667, 0.3842], ["Si", 0.3333, 0.0, 0.3842], ["Si", 0.1667, 0.1667, 0.3842], ["Si", 0.3333, 0.5, 0.3842], ["Si", 0.5, 0.8333, 0.3842], ["Si", 0.5, 0.3333, 0.3842], ["Si", 0.6667, 0.6667, 0.3842], ["Si", 0.8333, 0.0, 0.3842], ["Si", 0.6667, 0.1667, 0.3842], ["Si", 0.8333, 0.5, 0.3842], ["Si", 0.0, 0.8333, 0.3842], ["Si", 0.0, 0.3333, 0.3842], ["C", 1.0, 0.5, 0.3722], ["C", 0.1667, 0.8333, 0.3722], ["C", 0.0, 0.0, 0.3722], ["C", 0.1667, 0.3333, 0.3722], ["C", 0.3333, 0.6667, 0.3722], ["C", 0.3333, 0.1667, 0.3722], ["C", 0.5, 0.5, 0.3722], ["C", 0.6667, 0.8333, 0.3722], ["C", 0.5, 1.0, 0.3722], ["C", 0.6667, 0.3333, 0.3722], ["C", 0.8333, 0.6667, 0.3722], ["C", 0.8333, 0.1667, 0.3722], ["Si", 1.0, 0.5, 0.3355], ["Si", 0.1667, 0.8333, 0.3355], ["Si", 0.0, 0.0, 0.3355], ["Si", 0.1667, 0.3333, 0.3355], ["Si", 0.3333, 0.6667, 0.3355], ["Si", 0.3333, 0.1667, 0.3355], ["Si", 0.5, 0.5, 0.3355], ["Si", 0.6667, 0.8333, 0.3355], ["Si", 0.5, 1.0, 0.3355], ["Si", 0.6667, 0.3333, 0.3355], ["Si", 0.8333, 0.6667, 0.3355], ["Si", 0.8333, 0.1667, 0.3355], ["C", 0.1667, 0.6667, 0.3233], ["C", 0.3333, 0.0, 0.3233], ["C", 0.1667, 0.1667, 0.3233], ["C", 0.3333, 0.5, 0.3233], ["C", 0.5, 0.8333, 0.3233], ["C", 0.5, 0.3333, 0.3233], ["C", 0.6667, 0.6667, 0.3233], ["C", 0.8333, 0.0, 0.3233], ["C", 0.6667, 0.1667, 0.3233], ["C", 0.8333, 0.5, 0.3233], ["C", 0.0, 0.8333, 0.3233], ["C", 0.0, 0.3333, 0.3233], ["H", 0.1667, 0.6667, 0.3026], ["H", 0.3333, 0.0, 0.3026], ["H", 0.1667, 0.1667, 0.3026], ["H", 0.3333, 0.5, 0.3026], ["H", 0.5, 0.8333, 0.3026], ["H", 0.5, 0.3333, 0.3026], ["H", 0.6667, 0.6667, 0.3026], ["H", 0.8333, 0.0, 0.3026], ["H", 0.6667, 0.1667, 0.3026], ["H", 0.8333, 0.5, 0.3026], ["H", 0.0, 0.8333, 0.3026], ["H", 0.0, 0.3333, 0.3026], ["Si", 0.004, 0.5046, 0.9975], ["Si", 0.1716, 0.8368, 0.998], ["Si", 0.9998, 0.0008, 0.0011], ["Si", 0.1653, 0.3338, 0.997], ["Si", 0.3356, 0.674, 0.998], ["Si", 0.3362, 0.1681, 0.9998], ["Si", 0.4986, 0.499, 0.9999], ["Si", 0.667, 0.8373, 0.9991], ["Si", 0.5055, 0.007, 0.9986], ["Si", 0.6657, 0.3356, 0.9984], ["Si", 0.8343, 0.6683, 0.0071], ["Si", 0.8337, 0.1691, 0.001], ["C", 0.1675, 0.6695, 0.0113], ["C", 0.3348, 0.0018, 0.0118], ["C", 0.1678, 0.1685, 0.0114], ["C", 0.3328, 0.5022, 0.0107], ["C", 0.5026, 0.837, 0.0116], ["C", 0.5015, 0.3353, 0.0125], ["C", 0.666, 0.6685, 0.0116], ["C", 0.8332, 0.0006, 0.013], ["C", 0.6695, 0.1735, 0.0122], ["C", 0.8344, 0.5008, 0.0114], ["C", 0.0026, 0.8347, 0.0123], ["C", 0.0022, 0.3374, 0.0113], ["Si", 0.1675, 0.6672, 0.0479], ["Si", 0.3338, 0.9999, 0.0482], ["Si", 0.1671, 0.1679, 0.0482], ["Si", 0.3323, 0.4999, 0.0478], ["Si", 0.5002, 0.8342, 0.0481], ["Si", 0.4998, 0.3328, 0.0486], ["Si", 0.6655, 0.6671, 0.0492], ["Si", 0.8328, 0.0004, 0.049], ["Si", 0.6665, 0.1677, 0.0484], ["Si", 0.8336, 0.4989, 0.049], ["Si", 0.0016, 0.8342, 0.0494], ["Si", 0.0014, 0.3347, 0.048], ["C", 0.1667, 0.5, 0.0608], ["C", 0.3333, 0.8333, 0.0608], ["C", 0.1667, 1.0, 0.0608], ["C", 0.3333, 0.3333, 0.0608], ["C", 0.5, 0.6667, 0.0608], ["C", 0.5, 0.1667, 0.0608], ["C", 0.6667, 0.5, 0.0608], ["C", 0.8333, 0.8333, 0.0608], ["C", 0.6667, 1.0, 0.0608], ["C", 0.8333, 0.3333, 0.0608], ["C", 0.0, 0.6667, 0.0608], ["C", 0.0, 0.1667, 0.0608], ["Si", 0.1667, 0.5, 0.0975], ["Si", 0.3333, 0.8333, 0.0975], ["Si", 0.1667, 1.0, 0.0975], ["Si", 0.3333, 0.3333, 0.0975], ["Si", 0.5, 0.6667, 0.0975], ["Si", 0.5, 0.1667, 0.0975], ["Si", 0.6667, 0.5, 0.0975], ["Si", 0.8333, 0.8333, 0.0975], ["Si", 0.6667, 1.0, 0.0975], ["Si", 0.8333, 0.3333, 0.0975], ["Si", 0.0, 0.6667, 0.0975], ["Si", 0.0, 0.1667, 0.0975], ["C", 0.1667, 0.6667, 0.1097], ["C", 0.3333, 0.0, 0.1097], ["C", 0.1667, 0.1667, 0.1097], ["C", 0.3333, 0.5, 0.1097], ["C", 0.5, 0.8333, 0.1097], ["C", 0.5, 0.3333, 0.1097], ["C", 0.6667, 0.6667, 0.1097], ["C", 0.8333, 0.0, 0.1097], ["C", 0.6667, 0.1667, 0.1097], ["C", 0.8333, 0.5, 0.1097], ["C", 0.0, 0.8333, 0.1097], ["C", 0.0, 0.3333, 0.1097], ["Si", 0.1667, 0.6667, 0.1462], ["Si", 0.3333, 0.0, 0.1462], ["Si", 0.1667, 0.1667, 0.1462], ["Si", 0.3333, 0.5, 0.1462], ["Si", 0.5, 0.8333, 0.1462], ["Si", 0.5, 0.3333, 0.1462], ["Si", 0.6667, 0.6667, 0.1462], ["Si", 0.8333, 0.0, 0.1462], ["Si", 0.6667, 0.1667, 0.1462], ["Si", 0.8333, 0.5, 0.1462], ["Si", 0.0, 0.8333, 0.1462], ["Si", 0.0, 0.3333, 0.1462], ["C", 1.0, 0.5, 0.1583], ["C", 0.1667, 0.8333, 0.1583], ["C", 0.0, 0.0, 0.1583], ["C", 0.1667, 0.3333, 0.1583], ["C", 0.3333, 0.6667, 0.1583], ["C", 0.3333, 0.1667, 0.1583], ["C", 0.5, 0.5, 0.1583], ["C", 0.6667, 0.8333, 0.1583], ["C", 0.5, 1.0, 0.1583], ["C", 0.6667, 0.3333, 0.1583], ["C", 0.8333, 0.6667, 0.1583], ["C", 0.8333, 0.1667, 0.1583], ["Si", 1.0, 0.5, 0.195], ["Si", 0.1667, 0.8333, 0.195], ["Si", 0.0, 0.0, 0.195], ["Si", 0.1667, 0.3333, 0.195], ["Si", 0.3333, 0.6667, 0.195], ["Si", 0.3333, 0.1667, 0.195], ["Si", 0.5, 0.5, 0.195], ["Si", 0.6667, 0.8333, 0.195], ["Si", 0.5, 1.0, 0.195], ["Si", 0.6667, 0.3333, 0.195], ["Si", 0.8333, 0.6667, 0.195], ["Si", 0.8333, 0.1667, 0.195], ["C", 0.1667, 0.6667, 0.2072], ["C", 0.3333, 0.0, 0.2072], ["C", 0.1667, 0.1667, 0.2072], ["C", 0.3333, 0.5, 0.2072], ["C", 0.5, 0.8333, 0.2072], ["C", 0.5, 0.3333, 0.2072], ["C", 0.6667, 0.6667, 0.2072], ["C", 0.8333, 0.0, 0.2072], ["C", 0.6667, 0.1667, 0.2072], ["C", 0.8333, 0.5, 0.2072], ["C", 0.0, 0.8333, 0.2072], ["C", 0.0, 0.3333, 0.2072], ["H", 0.1667, 0.6667, 0.2279], ["H", 0.3333, 0.0, 0.2279], ["H", 0.1667, 0.1667, 0.2279], ["H", 0.3333, 0.5, 0.2279], ["H", 0.5, 0.8333, 0.2279], ["H", 0.5, 0.3333, 0.2279], ["H", 0.6667, 0.6667, 0.2279], ["H", 0.8333, 0.0, 0.2279], ["H", 0.6667, 0.1667, 0.2279], ["H", 0.8333, 0.5, 0.2279], ["H", 0.0, 0.8333, 0.2279], ["H", 0.0, 0.3333, 0.2279], ["Sr", 0.3048, 0.6668, 0.8236], ["O", 0.497, 0.0026, 0.5626], ["O", 0.9905, 0.5134, 0.904], ["Sr", 0.9167, 0.3107, 0.7187], ["O", 0.5793, 0.9482, 0.8948], ["Sr", 0.7723, 0.8979, 0.8935], ["Sr", 0.4587, 0.0779, 0.7199], ["O", 0.3052, 0.6816, 0.9009], ["Al", 0.5008, 0.3392, 0.9534], ["O", 0.8686, 0.5939, 0.6705], ["Sr", 0.9472, 0.3165, 0.9348], ["O", 0.9928, 0.5058, 0.9665], ["Sr", 0.0219, 0.7848, 0.6414], ["O", 0.16, 0.329, 0.9654], ["Al", 0.1763, 0.1582, 0.5758], ["O", 0.166, 0.8437, 0.967], ["Al", 0.5968, 0.692, 0.8364], ["O", 0.5277, 0.6919, 0.8682], ["Sr", 0.3408, 0.5206, 0.939], ["Sr", 0.8018, 0.3183, 0.7851], ["Sr", 0.8509, 0.9897, 0.5945], ["O", 0.5922, 0.8076, 0.6772], ["O", 0.6441, 0.8561, 0.8199], ["O", 0.672, 0.355, 0.564], ["O", 0.3726, 0.7472, 0.7797], ["O", 0.0872, 0.1671, 0.8083], ["O", 0.3953, 0.2458, 0.7391], ["Sr", 0.3804, 0.7733, 0.6527], ["O", 0.5938, 0.2752, 0.6282], ["O", 0.8733, 0.0471, 0.8578], ["O", 0.3912, 0.864, 0.8533], ["Sr", 0.6367, 0.9401, 0.7757], ["O", 0.7117, 0.3153, 0.6962], ["Sr", 0.6481, 0.6299, 0.6547], ["Sr", 0.0967, 0.184, 0.7588], ["Sr", 0.0761, 0.2715, 0.8518], ["O", 0.9028, 0.0565, 0.9258], ["O", 0.3563, 0.1917, 0.7938], ["O", 0.9892, 0.5821, 0.7901], ["Al", 0.838, 0.0023, 0.9567], ["O", 0.8023, 0.7373, 0.614], ["Sr", 0.0871, 0.4409, 0.5916], ["O", 0.6847, 0.8436, 0.9675], ["O", 0.1996, 0.1637, 0.6091], ["O", 0.1754, 0.3145, 0.5627], ["Sr", 0.1608, 0.6218, 0.7523], ["Sr", 0.8599, 0.6357, 0.5776], ["O", 0.1276, 0.8198, 0.5619], ["Al", 0.1423, 0.5305, 0.8886], ["Sr", 0.4523, 0.5646, 0.7731], ["Sr", 0.658, 0.0624, 0.8494], ["Sr", 0.2883, 0.9255, 0.7831], ["O", 0.5394, 0.1209, 0.7659], ["Al", 0.4448, 0.7945, 0.8797], ["Al", 0.2259, 0.1361, 0.8186], ["O", 0.1498, 0.9465, 0.823], ["O", 0.6232, 0.421, 0.7776], ["Sr", 0.3719, 0.8873, 0.9365], ["Sr", 0.9188, 0.5526, 0.8392], ["O", 0.1585, 0.911, 0.9096], ["Sr", 0.2483, 0.9686, 0.8679], ["Sr", 0.6699, 0.1621, 0.5939], ["O", 0.3514, 0.1844, 0.9681], ["Sr", 0.0847, 0.8333, 0.7038], ["Sr", 0.7414, 0.8274, 0.7138], ["Sr", 0.3067, 0.8419, 0.5902], ["O", 0.9188, 0.5681, 0.7248], ["O", 0.9825, 0.51, 0.5614], ["Sr", 0.4808, 0.3524, 0.5965], ["O", 0.7356, 0.3046, 0.83], ["O", 0.4161, 0.5009, 0.6297], ["O", 0.2327, 0.2239, 0.679], ["O", 0.5183, 0.0229, 0.9682], ["Sr", 0.3617, 0.1473, 0.6506], ["O", 0.3389, 0.6869, 0.9669], ["Al", 0.4819, 0.2511, 0.7678], ["O", 0.6583, 0.3492, 0.9668], ["O", 0.4491, 0.545, 0.8205], ["Sr", 0.9005, 0.9201, 0.8229], ["O", 0.6525, 0.5654, 0.7042], ["O", 0.961, 0.9507, 0.6665], ["O", 0.0153, 0.0207, 0.7187], ["O", 0.6938, 0.8335, 0.5618], ["O", 0.8457, 0.1677, 0.5633], ["O", 0.1491, 0.6524, 0.6218], ["O", 0.0193, 0.0124, 0.5617], ["O", 0.2238, 0.4355, 0.7411], ["Sr", 0.3836, 0.4078, 0.7107], ["Sr", 0.159, 0.314, 0.6421], ["Sr", 0.4065, 0.421, 0.8815], ["Sr", 0.8265, 0.6374, 0.7634], ["O", 0.5051, 0.4937, 0.9682], ["O", 0.3309, 0.1686, 0.5618], ["O", 0.5255, 0.5193, 0.5624], ["O", 0.9612, 0.2077, 0.6812], ["O", 0.3222, 0.6593, 0.564], ["Sr", 0.0019, 0.686, 0.9347], ["Al", 0.7795, 0.5061, 0.7004], ["Al", 0.047, 0.1022, 0.688], ["O", 0.2722, 0.917, 0.6686], ["O", 0.7412, 0.6534, 0.8379], ["O", 0.3094, 0.2235, 0.8485], ["O", 0.565, 0.9102, 0.6185], ["O", 0.1177, 0.5216, 0.8542], ["O", 0.1774, 0.3852, 0.8961], ["Sr", 0.5194, 0.6874, 0.5939], ["O", 0.4409, 0.3446, 0.9221], ["O", 0.8608, 0.1716, 0.7572], ["Sr", 0.816, 0.362, 0.6512], ["O", 0.9851, 0.9877, 0.9697], ["Sr", 0.1618, 0.105, 0.9351], ["Sr", 0.5545, 0.383, 0.8237], ["Sr", 0.7703, 0.013, 0.6537], ["O", 0.2436, 0.8719, 0.7377], ["O", 0.6831, 0.7589, 0.7579], ["O", 0.8324, 0.152, 0.9697], ["O", 0.9083, 0.2321, 0.6216]]}, "structure_after_r2scan": {"lattice_angstrom": [[9.228, 5.328, 0.0], [-9.228, 5.328, 0.0], [0.0, 0.0, 51.661]], "sites_fractional": [["Si", 0.9991, 0.5025, 0.5316], ["Si", 0.159, 0.8292, 0.5312], ["Si", 0.9982, 0.0019, 0.5292], ["Si", 0.1674, 0.3314, 0.5311], ["Si", 0.3312, 0.666, 0.5326], ["Si", 0.3338, 0.1645, 0.5301], ["Si", 0.5009, 0.4999, 0.5318], ["Si", 0.6709, 0.836, 0.5313], ["Si", 0.5006, 0.0005, 0.5316], ["Si", 0.6626, 0.3336, 0.5324], ["Si", 0.8312, 0.668, 0.5194], ["Si", 0.8336, 0.1688, 0.5316], ["C", 0.1658, 0.6666, 0.5189], ["C", 0.3306, 0.9966, 0.5189], ["C", 0.1671, 0.1662, 0.5178], ["C", 0.3336, 0.5002, 0.5197], ["C", 0.5005, 0.8323, 0.5196], ["C", 0.4989, 0.3332, 0.5188], ["C", 0.6636, 0.6667, 0.5175], ["C", 0.8332, 0.0023, 0.5181], ["C", 0.6668, 0.1695, 0.5192], ["C", 0.831, 0.4993, 0.5182], ["C", 0.9985, 0.8359, 0.517], ["C", 0.0014, 0.3357, 0.5194], ["Si", 0.1676, 0.6666, 0.4824], ["Si", 0.3332, 0.9989, 0.4823], ["Si", 0.1668, 0.1672, 0.4816], ["Si", 0.3329, 0.4996, 0.4826], ["Si", 0.5, 0.8334, 0.4827], ["Si", 0.4993, 0.3326, 0.4822], ["Si", 0.6644, 0.6665, 0.4806], ["Si", 0.8329, 0.0011, 0.4819], ["Si", 0.6661, 0.1669, 0.4825], ["Si", 0.8327, 0.498, 0.4809], ["Si", 0.0013, 0.8352, 0.4803], ["Si", 0.001, 0.334, 0.4825], ["C", 0.1667, 0.5, 0.4696], ["C", 0.3333, 0.8333, 0.4696], ["C", 0.1667, 1.0, 0.4696], ["C", 0.3333, 0.3333, 0.4696], ["C", 0.5, 0.6667, 0.4696], ["C", 0.5, 0.1667, 0.4696], ["C", 0.6667, 0.5, 0.4696], ["C", 0.8333, 0.8333, 0.4696], ["C", 0.6667, 1.0, 0.4696], ["C", 0.8333, 0.3333, 0.4696], ["C", 0.0, 0.6667, 0.4696], ["C", 0.0, 0.1667, 0.4696], ["Si", 0.1667, 0.5, 0.433], ["Si", 0.3333, 0.8333, 0.433], ["Si", 0.1667, 1.0, 0.433], ["Si", 0.3333, 0.3333, 0.433], ["Si", 0.5, 0.6667, 0.433], ["Si", 0.5, 0.1667, 0.433], ["Si", 0.6667, 0.5, 0.433], ["Si", 0.8333, 0.8333, 0.433], ["Si", 0.6667, 1.0, 0.433], ["Si", 0.8333, 0.3333, 0.433], ["Si", 0.0, 0.6667, 0.433], ["Si", 0.0, 0.1667, 0.433], ["C", 0.1667, 0.6667, 0.4208], ["C", 0.3333, 0.0, 0.4208], ["C", 0.1667, 0.1667, 0.4208], ["C", 0.3333, 0.5, 0.4208], ["C", 0.5, 0.8333, 0.4208], ["C", 0.5, 0.3333, 0.4208], ["C", 0.6667, 0.6667, 0.4208], ["C", 0.8333, 0.0, 0.4208], ["C", 0.6667, 0.1667, 0.4208], ["C", 0.8333, 0.5, 0.4208], ["C", 0.0, 0.8333, 0.4208], ["C", 0.0, 0.3333, 0.4208], ["Si", 0.1667, 0.6667, 0.3842], ["Si", 0.3333, 0.0, 0.3842], ["Si", 0.1667, 0.1667, 0.3842], ["Si", 0.3333, 0.5, 0.3842], ["Si", 0.5, 0.8333, 0.3842], ["Si", 0.5, 0.3333, 0.3842], ["Si", 0.6667, 0.6667, 0.3842], ["Si", 0.8333, 0.0, 0.3842], ["Si", 0.6667, 0.1667, 0.3842], ["Si", 0.8333, 0.5, 0.3842], ["Si", 0.0, 0.8333, 0.3842], ["Si", 0.0, 0.3333, 0.3842], ["C", 1.0, 0.5, 0.3722], ["C", 0.1667, 0.8333, 0.3722], ["C", 0.0, 0.0, 0.3722], ["C", 0.1667, 0.3333, 0.3722], ["C", 0.3333, 0.6667, 0.3722], ["C", 0.3333, 0.1667, 0.3722], ["C", 0.5, 0.5, 0.3722], ["C", 0.6667, 0.8333, 0.3722], ["C", 0.5, 1.0, 0.3722], ["C", 0.6667, 0.3333, 0.3722], ["C", 0.8333, 0.6667, 0.3722], ["C", 0.8333, 0.1667, 0.3722], ["Si", 1.0, 0.5, 0.3355], ["Si", 0.1667, 0.8333, 0.3355], ["Si", 0.0, 0.0, 0.3355], ["Si", 0.1667, 0.3333, 0.3355], ["Si", 0.3333, 0.6667, 0.3355], ["Si", 0.3333, 0.1667, 0.3355], ["Si", 0.5, 0.5, 0.3355], ["Si", 0.6667, 0.8333, 0.3355], ["Si", 0.5, 1.0, 0.3355], ["Si", 0.6667, 0.3333, 0.3355], ["Si", 0.8333, 0.6667, 0.3355], ["Si", 0.8333, 0.1667, 0.3355], ["C", 0.1667, 0.6667, 0.3233], ["C", 0.3333, 0.0, 0.3233], ["C", 0.1667, 0.1667, 0.3233], ["C", 0.3333, 0.5, 0.3233], ["C", 0.5, 0.8333, 0.3233], ["C", 0.5, 0.3333, 0.3233], ["C", 0.6667, 0.6667, 0.3233], ["C", 0.8333, 0.0, 0.3233], ["C", 0.6667, 0.1667, 0.3233], ["C", 0.8333, 0.5, 0.3233], ["C", 0.0, 0.8333, 0.3233], ["C", 0.0, 0.3333, 0.3233], ["H", 0.1667, 0.6667, 0.3026], ["H", 0.3333, 0.0, 0.3026], ["H", 0.1667, 0.1667, 0.3026], ["H", 0.3333, 0.5, 0.3026], ["H", 0.5, 0.8333, 0.3026], ["H", 0.5, 0.3333, 0.3026], ["H", 0.6667, 0.6667, 0.3026], ["H", 0.8333, 0.0, 0.3026], ["H", 0.6667, 0.1667, 0.3026], ["H", 0.8333, 0.5, 0.3026], ["H", 0.0, 0.8333, 0.3026], ["H", 0.0, 0.3333, 0.3026], ["Si", 0.0028, 0.5014, 0.9982], ["Si", 0.1701, 0.8338, 0.9983], ["Si", 0.9987, 0.9986, 0.0014], ["Si", 0.1641, 0.3309, 0.9976], ["Si", 0.3346, 0.6704, 0.9984], ["Si", 0.3347, 0.1656, 0.0002], ["Si", 0.4984, 0.4968, 0.0002], ["Si", 0.666, 0.8344, 0.9995], ["Si", 0.5038, 0.0043, 0.9989], ["Si", 0.6655, 0.3333, 0.999], ["Si", 0.8335, 0.6666, 0.0073], ["Si", 0.8323, 0.1662, 0.0013], ["C", 0.1671, 0.6672, 0.0114], ["C", 0.3336, 0.9995, 0.0119], ["C", 0.1669, 0.1662, 0.0116], ["C", 0.3324, 0.4998, 0.0108], ["C", 0.5013, 0.8345, 0.0117], ["C", 0.5006, 0.333, 0.0127], ["C", 0.6651, 0.6663, 0.0119], ["C", 0.8323, 0.9985, 0.0132], ["C", 0.6685, 0.1707, 0.0123], ["C", 0.8339, 0.4992, 0.0116], ["C", 0.002, 0.8329, 0.0124], ["C", 0.0009, 0.3345, 0.0115], ["Si", 0.1674, 0.6668, 0.0479], ["Si", 0.3336, 0.9994, 0.0482], ["Si", 0.1668, 0.1674, 0.0483], ["Si", 0.3322, 0.4994, 0.0478], ["Si", 0.5001, 0.8339, 0.0481], ["Si", 0.4996, 0.3324, 0.0487], ["Si", 0.6654, 0.6666, 0.0494], ["Si", 0.8326, 1.0, 0.049], ["Si", 0.6663, 0.1673, 0.0485], ["Si", 0.8335, 0.4989, 0.0491], ["Si", 0.0014, 0.8336, 0.0494], ["Si", 0.0011, 0.3341, 0.0481], ["C", 0.1667, 0.5, 0.0608], ["C", 0.3333, 0.8333, 0.0608], ["C", 0.1667, 1.0, 0.0608], ["C", 0.3333, 0.3333, 0.0608], ["C", 0.5, 0.6667, 0.0608], ["C", 0.5, 0.1667, 0.0608], ["C", 0.6667, 0.5, 0.0608], ["C", 0.8333, 0.8333, 0.0608], ["C", 0.6667, 1.0, 0.0608], ["C", 0.8333, 0.3333, 0.0608], ["C", 0.0, 0.6667, 0.0608], ["C", 0.0, 0.1667, 0.0608], ["Si", 0.1667, 0.5, 0.0975], ["Si", 0.3333, 0.8333, 0.0975], ["Si", 0.1667, 1.0, 0.0975], ["Si", 0.3333, 0.3333, 0.0975], ["Si", 0.5, 0.6667, 0.0975], ["Si", 0.5, 0.1667, 0.0975], ["Si", 0.6667, 0.5, 0.0975], ["Si", 0.8333, 0.8333, 0.0975], ["Si", 0.6667, 1.0, 0.0975], ["Si", 0.8333, 0.3333, 0.0975], ["Si", 0.0, 0.6667, 0.0975], ["Si", 0.0, 0.1667, 0.0975], ["C", 0.1667, 0.6667, 0.1097], ["C", 0.3333, 0.0, 0.1097], ["C", 0.1667, 0.1667, 0.1097], ["C", 0.3333, 0.5, 0.1097], ["C", 0.5, 0.8333, 0.1097], ["C", 0.5, 0.3333, 0.1097], ["C", 0.6667, 0.6667, 0.1097], ["C", 0.8333, 0.0, 0.1097], ["C", 0.6667, 0.1667, 0.1097], ["C", 0.8333, 0.5, 0.1097], ["C", 0.0, 0.8333, 0.1097], ["C", 0.0, 0.3333, 0.1097], ["Si", 0.1667, 0.6667, 0.1462], ["Si", 0.3333, 0.0, 0.1462], ["Si", 0.1667, 0.1667, 0.1462], ["Si", 0.3333, 0.5, 0.1462], ["Si", 0.5, 0.8333, 0.1462], ["Si", 0.5, 0.3333, 0.1462], ["Si", 0.6667, 0.6667, 0.1462], ["Si", 0.8333, 0.0, 0.1462], ["Si", 0.6667, 0.1667, 0.1462], ["Si", 0.8333, 0.5, 0.1462], ["Si", 0.0, 0.8333, 0.1462], ["Si", 0.0, 0.3333, 0.1462], ["C", 1.0, 0.5, 0.1583], ["C", 0.1667, 0.8333, 0.1583], ["C", 0.0, 0.0, 0.1583], ["C", 0.1667, 0.3333, 0.1583], ["C", 0.3333, 0.6667, 0.1583], ["C", 0.3333, 0.1667, 0.1583], ["C", 0.5, 0.5, 0.1583], ["C", 0.6667, 0.8333, 0.1583], ["C", 0.5, 1.0, 0.1583], ["C", 0.6667, 0.3333, 0.1583], ["C", 0.8333, 0.6667, 0.1583], ["C", 0.8333, 0.1667, 0.1583], ["Si", 1.0, 0.5, 0.195], ["Si", 0.1667, 0.8333, 0.195], ["Si", 0.0, 0.0, 0.195], ["Si", 0.1667, 0.3333, 0.195], ["Si", 0.3333, 0.6667, 0.195], ["Si", 0.3333, 0.1667, 0.195], ["Si", 0.5, 0.5, 0.195], ["Si", 0.6667, 0.8333, 0.195], ["Si", 0.5, 1.0, 0.195], ["Si", 0.6667, 0.3333, 0.195], ["Si", 0.8333, 0.6667, 0.195], ["Si", 0.8333, 0.1667, 0.195], ["C", 0.1667, 0.6667, 0.2072], ["C", 0.3333, 0.0, 0.2072], ["C", 0.1667, 0.1667, 0.2072], ["C", 0.3333, 0.5, 0.2072], ["C", 0.5, 0.8333, 0.2072], ["C", 0.5, 0.3333, 0.2072], ["C", 0.6667, 0.6667, 0.2072], ["C", 0.8333, 0.0, 0.2072], ["C", 0.6667, 0.1667, 0.2072], ["C", 0.8333, 0.5, 0.2072], ["C", 0.0, 0.8333, 0.2072], ["C", 0.0, 0.3333, 0.2072], ["H", 0.1667, 0.6667, 0.2279], ["H", 0.3333, 0.0, 0.2279], ["H", 0.1667, 0.1667, 0.2279], ["H", 0.3333, 0.5, 0.2279], ["H", 0.5, 0.8333, 0.2279], ["H", 0.5, 0.3333, 0.2279], ["H", 0.6667, 0.6667, 0.2279], ["H", 0.8333, 0.0, 0.2279], ["H", 0.6667, 0.1667, 0.2279], ["H", 0.8333, 0.5, 0.2279], ["H", 0.0, 0.8333, 0.2279], ["H", 0.0, 0.3333, 0.2279], ["Sr", 0.3139, 0.6424, 0.8268], ["O", 0.5009, 0.0038, 0.5627], ["O", 0.991, 0.5016, 0.9048], ["Sr", 0.8988, 0.2488, 0.719], ["O", 0.5861, 0.9216, 0.8962], ["Sr", 0.7832, 0.8767, 0.8956], ["Sr", 0.4364, 0.0313, 0.7195], ["O", 0.3008, 0.6641, 0.9014], ["Al", 0.5005, 0.3336, 0.9544], ["O", 0.8384, 0.5197, 0.6698], ["Sr", 0.95, 0.3099, 0.936], ["O", 0.9909, 0.4996, 0.9671], ["Sr", 0.9786, 0.7119, 0.6403], ["O", 0.1579, 0.3239, 0.9659], ["Al", 0.1674, 0.1503, 0.5749], ["O", 0.1639, 0.8383, 0.9671], ["Al", 0.5913, 0.6533, 0.8377], ["O", 0.5232, 0.6633, 0.8692], ["Sr", 0.3389, 0.5101, 0.9396], ["Sr", 0.785, 0.2679, 0.7854], ["Sr", 0.8474, 0.009, 0.592], ["O", 0.5958, 0.7521, 0.6752], ["O", 0.6319, 0.8137, 0.8205], ["O", 0.6664, 0.3524, 0.5639], ["O", 0.3546, 0.6971, 0.7817], ["O", 0.0807, 0.1291, 0.8088], ["O", 0.368, 0.1941, 0.7422], ["Sr", 0.3886, 0.7567, 0.6529], ["O", 0.5477, 0.2439, 0.63], ["O", 0.8725, 0.0153, 0.8581], ["O", 0.3949, 0.8435, 0.8551], ["Sr", 0.6176, 0.889, 0.776], ["O", 0.6889, 0.2564, 0.6998], ["Sr", 0.6032, 0.5461, 0.6547], ["Sr", 0.087, 0.1332, 0.7592], ["Sr", 0.0734, 0.2432, 0.8523], ["O", 0.9001, 0.0506, 0.9261], ["O", 0.3501, 0.1458, 0.7967], ["O", 0.9644, 0.5307, 0.7894], ["Al", 0.8351, 0.9973, 0.9571], ["O", 0.7636, 0.6813, 0.6167], ["Sr", 0.1042, 0.4574, 0.5928], ["O", 0.6833, 0.8379, 0.9678], ["O", 0.1793, 0.1479, 0.6084], ["O", 0.17, 0.3107, 0.5632], ["Sr", 0.1406, 0.5711, 0.7542], ["Sr", 0.8311, 0.6228, 0.5754], ["O", 0.1221, 0.817, 0.5617], ["Al", 0.1385, 0.511, 0.8889], ["Sr", 0.4321, 0.512, 0.7757], ["Sr", 0.6575, 0.0315, 0.8508], ["Sr", 0.2751, 0.8806, 0.7847], ["O", 0.5242, 0.0721, 0.7674], ["Al", 0.4476, 0.7717, 0.8813], ["Al", 0.215, 0.0941, 0.8202], ["O", 0.1344, 0.9029, 0.8242], ["O", 0.6075, 0.3729, 0.7788], ["Sr", 0.3694, 0.8722, 0.9381], ["Sr", 0.9147, 0.5216, 0.8371], ["O", 0.1253, 0.8919, 0.9094], ["Sr", 0.2328, 0.9294, 0.8692], ["Sr", 0.6665, 0.1706, 0.5928], ["O", 0.3488, 0.1816, 0.9686], ["Sr", 0.0802, 0.7829, 0.7042], ["Sr", 0.7282, 0.7751, 0.7144], ["Sr", 0.3049, 0.8492, 0.589], ["O", 0.909, 0.5161, 0.7245], ["O", 0.9784, 0.5071, 0.5625], ["Sr", 0.4595, 0.3427, 0.5971], ["O", 0.7316, 0.2679, 0.8304], ["O", 0.3826, 0.4867, 0.6284], ["O", 0.2263, 0.1972, 0.6802], ["O", 0.5145, 0.0181, 0.9685], ["Sr", 0.3063, 0.077, 0.6504], ["O", 0.3379, 0.6791, 0.9672], ["Al", 0.4666, 0.2018, 0.7695], ["O", 0.6592, 0.3465, 0.9673], ["O", 0.4407, 0.5019, 0.8234], ["Sr", 0.8908, 0.8843, 0.8235], ["O", 0.6425, 0.5145, 0.7063], ["O", 0.004, 0.9207, 0.6636], ["O", 0.001, 0.964, 0.7175], ["O", 0.6928, 0.8287, 0.562], ["O", 0.8373, 0.1677, 0.5628], ["O", 0.1724, 0.6753, 0.6228], ["O", 0.0112, 0.0065, 0.5611], ["O", 0.2049, 0.3844, 0.7426], ["Sr", 0.3742, 0.3642, 0.7135], ["Sr", 0.1403, 0.2851, 0.6426], ["Sr", 0.3984, 0.3934, 0.8819], ["Sr", 0.806, 0.5839, 0.7623], ["O", 0.5061, 0.4902, 0.9685], ["O", 0.3252, 0.1635, 0.5621], ["O", 0.5255, 0.5172, 0.5627], ["O", 0.9345, 0.1365, 0.6809], ["O", 0.3218, 0.6608, 0.5644], ["Sr", 0.9926, 0.6717, 0.9359], ["Al", 0.7637, 0.4491, 0.7014], ["Al", 0.0445, 0.0566, 0.6877], ["O", 0.3082, 0.9011, 0.6785], ["O", 0.7351, 0.6159, 0.8388], ["O", 0.2954, 0.1823, 0.8501], ["O", 0.5838, 0.9112, 0.6199], ["O", 0.1139, 0.497, 0.8546], ["O", 0.1729, 0.3659, 0.8968], ["Sr", 0.5184, 0.6851, 0.5942], ["O", 0.4451, 0.3384, 0.9227], ["O", 0.8454, 0.1149, 0.758], ["Sr", 0.7582, 0.2753, 0.6538], ["O", 0.9826, 0.9843, 0.9701], ["Sr", 0.1574, 0.0956, 0.9358], ["Sr", 0.5454, 0.3384, 0.8254], ["Sr", 0.7757, 0.9401, 0.6509], ["O", 0.2181, 0.8207, 0.7407], ["O", 0.657, 0.7033, 0.7578], ["O", 0.8291, 0.1463, 0.97], ["O", 0.9085, 0.233, 0.6215]]}, "definitions": "The barrier for holes is the channel's valence edge less the insulator's, and that for electrons is the insulator's conduction edge less the channel's. By our own rule, the glass's valence edge passes over one filled level for every 20 anions, which in oxides usually puts it 0.2 to 0.7 eV under the highest, and with nitrogen can put it further. Its conduction edge passes over up to as many empty levels that are spread over fewer than ten atoms.", "run_times": ["r²SCAN and HSE06 on the channel's crystal (8 atoms): 8 s on 16 vCPUs (Intel Xeon).", "melt, quench and vibrations of the glass with PET-MAD, 6 runs (105 atoms): 1,555 to 2,218 s each on 4 vCPUs (AMD EPYC).", "r²SCAN relaxation of the glass in the DFT code, 6 runs (105 atoms): 125 to 516 s each on 16 vCPUs (AMD EPYC, Intel Xeon).", "levels of the glass in the DFT code, once with HSE06 and twice with dielectric-dependent PBE0, 6 runs (105 atoms): 268 to 539 s each on 16 vCPUs (AMD EPYC, Intel Xeon).", "melt and quench of the insulator on the channel with PET-MAD, 10 runs (285 atoms): 1,040 to 2,829 s each on 16 vCPUs (AMD EPYC).", "r²SCAN relaxation of the stack in the DFT code, 10 runs (381 atoms): 298 to 1,256 s each on 16 vCPUs (Intel Xeon)."]}